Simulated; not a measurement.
{"material": "amorphous SiO₂/largely crystalline HfO₂ with an oxide layer of 75% Zr and 25% Ti", "family": "dipole layers between amorphous silica and largely crystalline hafnia", "design": {"dopant": "Zr", "codopant": "Ti", "share": 25}, "added_cations_1e14_per_cm2": {"Ti": 1.81, "Zr": 5.44}, "method": "Learned potentials made this structure. NEP89 quenched the two films, and PET-MAD relaxed them, and then, with every mass set to 25 u, melted the middle of the stack at 5000 K, held it at 3200 K for 4.5 ps, cooled it to 1400 K in 9 ps and then to 100 K, and relaxed it. r²SCAN at 500 eV (PAW, Γ point, dipole correction) then relaxed it for up to 12 steps, towards 0.12 eV/Å. Atoms tagged 0 stayed where the potentials put them, and those tagged 2 moved as one body. The undoped stacks' and crystalline oxides' values were calculated beforehand in the DFT code, with the same PAW files. A threshold shift is the vacuum step of a blank, which is the same stack with a layer of HfO₂, less this stack's.", "check_against_measurements": "This method missed its check: for six elements, differences between mean shifts were 0.32 V off, where 0.25 was allowed and predicting no change gives 0.44. That supports a large change's direction, and not its size. The other quantities are unchecked. Measured with Ti alone, in other stacks: about +0.25 V for 1 nm of its oxide (Maeng et al., Applied Physics Letters 96, 082905, 2010). No measured shift was compared for Zr.", "limits": "There is no silicon channel, gate metal or fixed charge, and the layer was put at the interface by hand. The potentials have no explicit long-range electrostatics. PET-MAD's energies favour large dipoles more than r²SCAN's do, so it probably exaggerates differences between layers. The slab's free faces can set its gap. The melt's height is fixed by an assumed volume for each oxide, which the added thickness mostly repeats.", "note": "This is one small glass. Its step scatters from glass to glass by 0.6 to 1.2 V, depending on the layer, so only the mean of many is a prediction. A state's shares are as the DFT code divides it among the atoms, and another division would give other shares.", "zero_of_the_shifts": "The blank only adds HfO₂ to HfO₂, which should shift nothing, yet its vacuum step lies 0.26 ± 0.05 V from that of the stack with no layer, for an unknown cause. So the zero of these shifts is unsure by about that much, and those from the blank were mostly more negative than the measured ones. This layer's mean shift is negative from the blank and positive from the stack with no layer, so the calculation doesn't show which way it moves a threshold.", "threshold_shift_of_all_cells_V": {"mean": -0.047, "standard_error": 0.061, "cells": 127, "mean_from_the_stack_with_no_layer": 0.218}, "r2SCAN": {"vacuum_step_hafnia_less_silica_eV": -2.03, "slab_gap_eV": 3.556, "highest_filled_state_shares": {"O": 0.96, "Si": 0.03, "Hf": 0.01, "Zr": 0.0, "Ti": 0.0}, "lowest_empty_state_shares": {"O": 0.21, "Si": 0.01, "Hf": 0.04, "Zr": 0.01, "Ti": 0.72}, "threshold_shift_V": 1.114, "largest_force_left_eV_per_angstrom": 0.099, "dopants": {"Ti": {"effective_coordination_number": 4.18, "oxygen_bond_angstrom": 1.865, "share_of_its_oxygens_on_Si": 0.5, "share_of_its_oxygens_on_Hf": 0.5}, "Zr": {"effective_coordination_number": 5.44, "oxygen_bond_angstrom": 2.088, "share_of_its_oxygens_on_Si": 0.19, "share_of_its_oxygens_on_Hf": 0.69}}, "Si_O_Si_bridges": 39, "oxygens_on_one_Si": 18, "O_O_bonds": 0}, "structure_from_the_learned_potentials": {"cell_angstrom": [10.5, 10.5, 30.0], "elements": "O O O O O O O O O O Si O O Si O Si O Si Si Si O O Si O Si Si O O O O O O O O O Si Si Si Si O O O O Si Si Si Si O O O O O O Si O Si Si Si O Si Si O O O Si O O O O O O O O O Hf O O Hf O O O O Hf Hf O Hf Hf O O O O O O O Hf Hf Hf O O O Hf O O O O Hf O O O O O Hf Hf O O O O Hf O O O Hf Hf O O Hf Hf O O O Hf O Hf O O Hf Hf O Hf O Hf O O O O O Zr O O O O O O O Ti Zr O Zr O O O Zr O O Zr O Ti Zr", "tags": "111111010110011001101100110001111110100000001100101011010100010101000000212212122222111121121111122112211112221212222211212122112222211111212211111111111111111111111111", "positions_angstrom": [[0.005, 8.04, 12.544], [3.397, 9.159, 11.645], [10.068, 10.263, 11.413], [1.569, 0.444, 9.952], [9.797, 5.518, 11.585], [7.001, 8.852, 12.884], [4.453, 9.65, 7.191], [1.112, 2.411, 11.935], [8.537, 1.467, 6.742], [8.012, 7.138, 10.99], [3.027, 5.571, 12.088], [7.376, 3.233, 5.429], [0.946, 4.693, 7.431], [5.135, 6.366, 14.147], [5.604, 0.118, 10.99], [6.876, 3.673, 9.353], [5.668, 2.308, 6.954], [7.156, 1.999, 16.414], [1.888, 1.886, 10.624], [7.638, 4.477, 6.47], [7.566, 4.651, 10.413], [6.961, 2.113, 9.846], [7.037, 1.801, 6.214], [3.736, 7.984, 9.25], [4.376, 9.177, 17.466], [0.065, 10.329, 9.892], [4.227, 7.091, 6.843], [0.634, 2.072, 7.022], [2.06, 8.692, 7.324], [2.919, 9.111, 16.808], [3.87, 6.582, 13.068], [3.634, 5.804, 10.598], [10.15, 8.441, 16.218], [1.628, 10.034, 13.35], [6.514, 6.321, 13.254], [10.15, 5.696, 7.455], [6.839, 7.482, 12.074], [1.544, 3.213, 7.76], [5.978, 0.838, 9.601], [6.539, 0.26, 5.837], [0.088, 8.867, 9.157], [5.784, 6.479, 8.82], [7.687, 3.846, 7.968], [4.573, 2.698, 8.08], [4.205, 0.046, 11.815], [4.677, 6.902, 9.966], [0.469, 8.68, 7.575], [9.09, 5.178, 6.33], [5.517, 7.535, 11.158], [5.279, 3.87, 8.995], [9.689, 10.246, 13.974], [10.352, 9.984, 6.799], [3.296, 4.076, 12.567], [0.139, 9.637, 12.815], [9.738, 0.863, 8.929], [10.489, 6.428, 12.75], [5.798, 6.813, 7.212], [8.744, 5.79, 10.412], [4.536, 1.378, 9.036], [9.944, 0.983, 7.329], [3.575, 8.362, 7.661], [4.575, 10.364, 13.46], [6.461, 5.6, 6.383], [1.52, 5.958, 12.443], [6.073, 9.755, 7.054], [6.752, 3.302, 15.56], [9.519, 5.755, 8.948], [6.605, 8.215, 6.902], [3.15, 3.108, 7.419], [6.627, 10.364, 8.47], [1.504, 2.949, 9.348], [10.481, 7.232, 7.058], [4.693, 1.312, 22.753], [8.273, 5.206, 18.946], [1.191, 8.033, 24.143], [1.188, 9.287, 22.56], [6.456, 5.15, 20.933], [6.44, 5.448, 23.043], [4.953, 7.93, 14.672], [1.193, 6.561, 22.755], [6.439, 4.074, 24.513], [8.187, 9.289, 22.56], [9.94, 5.45, 23.043], [4.692, 2.781, 24.145], [5.555, 9.606, 16.516], [1.56, 4.187, 16.97], [0.99, 3.729, 20.452], [2.591, 5.96, 17.093], [8.19, 6.564, 22.753], [10.018, 7.924, 20.643], [4.642, 7.837, 18.413], [1.194, 4.036, 22.563], [0.974, 2.648, 18.31], [8.125, 10.463, 18.999], [3.162, 8.672, 13.574], [1.258, 9.184, 20.404], [6.382, 1.198, 19.031], [2.942, 1.634, 24.57], [2.94, 4.075, 24.521], [9.752, 2.666, 20.221], [8.191, 3.994, 20.501], [9.936, 1.635, 24.57], [2.942, 6.885, 24.571], [6.431, 7.948, 20.31], [4.832, 5.128, 15.128], [6.278, 9.589, 14.628], [6.774, 2.65, 20.324], [6.44, 9.325, 24.518], [8.191, 1.317, 22.744], [4.691, 6.564, 22.751], [2.554, 2.565, 20.474], [9.938, 0.199, 23.044], [2.81, 1.577, 18.797], [6.439, 6.882, 24.57], [9.94, 6.885, 24.569], [4.697, 9.288, 22.558], [4.688, 4.036, 22.562], [2.94, 0.199, 23.043], [2.976, 10.374, 20.937], [9.961, 5.219, 20.922], [1.19, 1.312, 22.76], [4.672, 9.112, 20.47], [4.692, 8.033, 24.143], [1.248, 7.726, 18.77], [2.941, 9.326, 24.512], [8.19, 2.783, 24.139], [9.893, 1.084, 18.802], [8.024, 2.134, 17.807], [8.191, 4.041, 22.557], [6.445, 1.632, 24.568], [8.19, 8.033, 24.144], [9.939, 4.077, 24.514], [6.443, 0.196, 23.042], [3.029, 7.866, 20.559], [8.421, 7.726, 18.704], [10.007, 6.493, 19.169], [8.248, 9.016, 20.384], [1.274, 0.14, 18.945], [1.19, 2.785, 24.147], [6.274, 10.482, 20.824], [2.941, 5.447, 23.048], [9.936, 9.326, 24.515], [9.981, 10.444, 20.786], [1.419, 3.588, 15.076], [3.328, 1.438, 11.513], [1.236, 5.111, 19.039], [3.026, 6.362, 19.179], [9.994, 0.579, 16.864], [4.055, 2.413, 14.665], [5.668, 1.782, 17.104], [7.538, 0.694, 15.473], [9.706, 6.173, 14.154], [3.279, 3.138, 17.257], [4.64, 2.22, 19.398], [9.209, 10.016, 15.673], [8.812, 6.826, 15.848], [4.826, 5.274, 18.934], [6.635, 6.51, 18.68], [10.344, 5.992, 17.029], [7.077, 6.341, 16.778], [3.033, 5.119, 20.874], [1.496, 7.653, 16.533], [4.409, 10.329, 18.7], [7.859, 8.605, 15.416], [4.784, 3.905, 20.46], [1.934, 7.581, 14.662], [4.855, 3.367, 15.878], [2.335, 2.708, 13.543]]}, "structure_after_r2SCAN": {"cell_angstrom": [10.5, 10.5, 30.0], "elements": "O O O O O O O O O O Si O O Si O Si O Si Si Si O O Si O Si Si O O O O O O O O O Si Si Si Si O O O O Si Si Si Si O O O O O O Si O Si Si Si O Si Si O O O Si O O O O O O O O O Hf O O Hf O O O O Hf Hf O Hf Hf O O O O O O O Hf Hf Hf O O O Hf O O O O Hf O O O O O Hf Hf O O O O Hf O O O Hf Hf O O Hf Hf O O O Hf O Hf O O Hf Hf O Hf O Hf O O O O O Zr O O O O O O O Ti Zr O Zr O O O Zr O O Zr O Ti Zr", "tags": "111111010110011001101100110001111110100000001100101011010100010101000000212212122222111121121111122112211112221212222211212122112222211111212211111111111111111111111111", "positions_angstrom": [[-0.01, 8.114, 12.457], [3.423, 9.178, 11.714], [10.14, 10.346, 11.37], [1.621, 0.428, 9.864], [9.769, 5.552, 11.576], [7.113, 8.922, 12.736], [4.453, 9.65, 7.191], [1.086, 2.356, 11.87], [8.537, 1.467, 6.742], [8.029, 7.187, 10.847], [3.046, 5.611, 12.034], [7.376, 3.233, 5.429], [0.946, 4.693, 7.431], [5.231, 6.424, 14.017], [5.606, 0.116, 10.98], [6.876, 3.673, 9.353], [5.668, 2.308, 6.954], [7.28, 2.134, 16.14], [1.897, 1.863, 10.569], [7.638, 4.477, 6.47], [7.56, 4.66, 10.411], [6.96, 2.114, 9.847], [7.037, 1.801, 6.214], [3.736, 7.984, 9.25], [4.439, 9.214, 17.104], [0.101, 10.338, 9.849], [4.227, 7.091, 6.843], [0.634, 2.072, 7.022], [2.06, 8.692, 7.324], [3.099, 9.096, 16.203], [3.905, 6.604, 13.024], [3.717, 5.785, 10.572], [10.23, 8.556, 16.091], [1.656, 10.09, 13.366], [6.603, 6.371, 13.124], [10.15, 5.696, 7.455], [6.897, 7.546, 11.953], [1.544, 3.213, 7.76], [5.978, 0.838, 9.601], [6.539, 0.26, 5.837], [0.088, 8.867, 9.157], [5.784, 6.479, 8.82], [7.687, 3.846, 7.968], [4.573, 2.698, 8.08], [4.226, 0.072, 11.819], [4.7, 6.922, 9.953], [0.469, 8.68, 7.575], [9.09, 5.178, 6.33], [5.53, 7.619, 11.116], [5.279, 3.87, 8.995], [9.701, 10.345, 13.843], [10.352, 9.984, 6.799], [3.217, 4.107, 12.521], [0.196, 9.694, 12.749], [9.738, 0.863, 8.929], [10.532, 6.504, 12.656], [5.798, 6.813, 7.212], [8.739, 5.794, 10.382], [4.536, 1.378, 9.036], [9.944, 0.983, 7.329], [3.575, 8.362, 7.661], [4.65, 10.462, 13.439], [6.461, 5.6, 6.383], [1.544, 6.079, 12.236], [6.073, 9.755, 7.054], [6.852, 3.41, 15.278], [9.519, 5.755, 8.948], [6.605, 8.215, 6.902], [3.15, 3.108, 7.419], [6.627, 10.364, 8.47], [1.504, 2.949, 9.348], [10.481, 7.232, 7.058], [4.808, 1.424, 22.415], [8.405, 5.276, 18.62], [1.306, 8.145, 23.804], [1.303, 9.399, 22.221], [6.567, 5.263, 20.577], [6.555, 5.56, 22.704], [5.098, 7.985, 14.539], [1.308, 6.673, 22.417], [6.554, 4.185, 24.174], [8.302, 9.401, 22.222], [10.055, 5.562, 22.704], [4.808, 2.893, 23.806], [5.736, 9.693, 16.358], [1.683, 4.215, 16.768], [1.09, 3.806, 20.153], [2.687, 5.999, 16.831], [8.305, 6.676, 22.414], [10.124, 8.031, 20.328], [4.655, 7.898, 18.098], [1.309, 4.147, 22.224], [1.08, 2.723, 18.148], [8.261, 10.525, 18.637], [3.212, 8.722, 13.641], [1.357, 9.256, 20.085], [6.542, 1.297, 18.719], [3.057, 1.746, 24.232], [3.055, 4.186, 24.183], [9.844, 2.748, 19.97], [8.294, 4.077, 20.176], [10.051, 1.747, 24.232], [3.058, 6.997, 24.232], [6.494, 8.05, 19.967], [4.906, 5.187, 14.988], [6.4, 9.699, 14.44], [6.876, 2.749, 20.016], [6.555, 9.437, 24.18], [8.306, 1.428, 22.406], [4.806, 6.675, 22.413], [2.757, 2.768, 20.212], [10.053, 0.311, 22.705], [2.924, 1.601, 18.604], [6.554, 6.994, 24.231], [10.056, 6.996, 24.23], [4.812, 9.4, 22.219], [4.803, 4.148, 22.223], [3.055, 0.311, 22.704], [3.078, 10.55, 20.581], [10.067, 5.31, 20.605], [1.305, 1.423, 22.421], [4.747, 9.219, 20.12], [4.807, 8.145, 23.804], [1.397, 7.815, 18.491], [3.056, 9.438, 24.173], [8.306, 2.895, 23.8], [10.017, 1.186, 18.54], [8.148, 2.278, 17.544], [8.306, 4.153, 22.218], [6.56, 1.744, 24.229], [8.305, 8.145, 23.805], [10.054, 4.188, 24.176], [6.558, 0.308, 22.704], [3.135, 7.991, 20.29], [8.509, 7.78, 18.409], [10.11, 6.569, 18.883], [8.333, 9.101, 20.04], [1.358, 0.19, 18.628], [1.306, 2.896, 23.808], [6.399, 10.557, 20.462], [3.056, 5.558, 22.709], [10.051, 9.438, 24.177], [10.078, 10.541, 20.472], [1.421, 3.559, 14.941], [3.326, 1.445, 11.493], [1.348, 5.203, 18.776], [3.14, 6.452, 18.888], [10.144, 0.776, 16.595], [4.124, 2.458, 14.499], [5.797, 1.891, 16.848], [7.636, 0.8, 15.26], [9.773, 6.237, 14.071], [3.374, 3.164, 17.062], [4.77, 2.178, 19.159], [9.3, 10.118, 15.539], [8.84, 6.934, 15.696], [4.91, 5.286, 18.606], [6.707, 6.529, 18.451], [10.451, 6.098, 16.813], [7.09, 6.396, 16.546], [3.172, 5.266, 20.576], [1.527, 7.656, 16.285], [4.313, 10.348, 18.331], [7.956, 8.698, 15.26], [4.851, 3.93, 20.135], [1.866, 7.521, 14.417], [4.944, 3.429, 15.67], [2.338, 2.648, 13.434]]}, "run_times": ["melt and quench of 2 cells with the learned potential PET-MAD, 64 runs (168 atoms): 2,771 to 4,837 s each on 4 vCPUs (AMD EPYC, Intel Xeon).", "r²SCAN relaxation, 128 runs (168 atoms): 106 to 725 s each on 16 vCPUs (AMD EPYC, Intel Xeon).", "HSE06 single point, 4 runs (168 atoms): 511 to 561 s each on 16 vCPUs (AMD EPYC)."]}